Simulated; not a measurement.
{"what": "One H atom of 25 eV hits Si₀.₅Ge₀.₅(100)-(2×1), with one Cl on each dimer atom, along the normal, as an ion from a plasma would", "aimed_at": "point 1 of an evenly scattered sequence", "series": "Other records change one of the energy, the projectile, the angle, the aim and the surface.", "method": "Born–Oppenheimer dynamics on r²SCAN forces from plane-wave PAW DFT in VASP, at a cutoff of 400 eV, with the PAW files Si_GW, Ge_d, H_GW and Cl_h, the Γ point, Gaussian smearing of 0.08 eV and no dipole correction. Our script moved the atoms by velocity Verlet, with a varying time step. The slab was relaxed in r²SCAN, to forces of 0.04 eV/Å, and starts at rest, with no thermal or zero-point motion. The H arrives as a neutral atom with 25 eV far from the surface, and stands for an ion that has been neutralised on its way in. It starts spin-polarised, and the total spin is free to change. The atoms at the slab's back are on weak springs, with friction and a mass of at least 16 daltons, so that they take up the shock as a deep solid would. Atoms over 6.3 Å to the side of the first contact have a weaker friction, which takes up what would have spread sideways, unless the projectile has touched them or they're off their sites. Spin-polarised states are tried as atoms come loose. They're also tried every 70 steps while a bond is broken. From 10 fs on, up to 32 more trials come every four steps while a recoil of B, C, N, O, S, Se, Mo or W that has been torn from its bonds has no moment, or has come back with a high spin (when a lower one is tried), and up to 20 of them every ten steps while a bond is broken and there's no spin. A torn recoil counts as loose. If a trial's state is lower, and the atom or group that gains the moment is loose, that gets the difference back as motion, having been pulled back by too high a state. Otherwise the difference is lost. Whatever comes clear of the slab is taken out of the cell, and its energy is corrected for the rest of its way by calculating it and the slab apart. The run ends 60 fs after the last atom had 1 eV or was on its way out, or at a limit of time or steps. It goes on for up to 510 fs after the hardest collision while a halogen, or a projectile heavier than He, is driven in and most of the energy is potential, since it may then rebound. If a bond has changed, an atom other than H is over 2 Å from its place, or the slab has gained or lost an atom, it's then relaxed with its back held, which is a sudden quench. Any fall to another spin state that VASP made by itself, between trials, counts in the total's error.", "surface": "The slab was cut from the bulk crystal, with 7 atomic layers and an H-capped back. The lowest 2 layers and their H are held. The alloy is one random arrangement, with each layer half Ge and every dimer Si–Ge, whereas Ge gathers at a real face. For this impact it was repeated sideways, to 2 times the area. The cell is Ge₅₆Si₅₆Cl₁₆H₃₂, over 245 Å², and 11.2 Å thick. Here only 64 atoms count as its back, and the rest are free.", "known_errors": "This is one trajectory, and no yield or mean. The first collision changes smoothly with the aim and the energy, but what leaves and what damage stays can change wholly with a shift of a few tenths of an Å, as a real surface's vibrations would bring. The surface is undamaged, where one under a plasma is soon disordered. The electrons stay in their ground state, so an ion's neutralisation energy and any heating of the electrons are left out. Along the part of its path that lies no more than 1 Å outside the slab, Lindhard and Scharff's formula puts the projectile's loss to them at 5.4 eV (22% of its energy), which is only a rough guide for so slow an atom. The usual cells' sizes and frictions were tested with the learned potential NEP89 and a ZBL repulsion, on 780 impacts of Ar at 25 to 75 eV on 13 surfaces, against cells of about 800 to 1,500 atoms, which for the amorphous ones were wider but no deeper. The projectile's fate was the same in 97%, and the energy that it kept differed by a mean 0.4% of the impact's. Where either cell lost an atom off its top, both lost as many in about 70%. The counts of broken bonds differed by 28% of their mean. This sort of impact hasn't been checked against measurements.", "depths": "Depths count down from the host's top, which is the highest atom of its own elements in the slab at rest, outside any loose molecule, and are negative above that. Bonds are judged by distance.", "first_atoms_near_the_line_of_flight_in_r²SCAN": [{"atom": "Cl", "depth_Å": -2.04, "off_the_line_by_Å": 0.53, "bonded_to": "1 Ge", "its_shortest_bond_Å": 2.17, "Bader_charge_e": -0.52}, {"atom": "Ge", "depth_Å": 0.01, "off_the_line_by_Å": 1.22, "bonded_to": "2 Ge, 1 Si and 1 Cl", "its_shortest_bond_Å": 2.17, "Bader_charge_e": 0.43}, {"atom": "Ge", "depth_Å": 1.21, "off_the_line_by_Å": 1.98, "bonded_to": "3 Ge and 1 Si", "its_shortest_bond_Å": 2.38, "Bader_charge_e": -0.12}, {"atom": "Si", "depth_Å": 3.93, "off_the_line_by_Å": 1.53, "bonded_to": "3 Ge and 1 Si", "its_shortest_bond_Å": 2.37, "Bader_charge_e": 0.27}], "the_hardest_collision": {"about": "The step with the greatest force on the projectile, before anything had left. Its potential energy counts from the slab at rest and the projectile far away, and is a single point in each method on r²SCAN's structures. ", "fs": 3.9, "depth_Å": -2.47, "nearest_atom": "Cl", "distance_Å": 0.78, "r²SCAN_force_eV_per_Å": 75.7, "the_projectile's_kinetic_energy_eV": 12.3, "potential_energy_eV": {"r²SCAN": 12.61, "r²SCAN+rVV10": 12.58, "PBEsol": 12.45, "RPBE": 12.77}, "the_methods'_spread": "0.32 eV, which is 1% of the impact's energy", "potential_energy_in_tests_eV": {"r²SCAN with more k-points": 12.67}}, "starting_structure": {"about": "36 atoms at and beneath the first contact, relaxed in r²SCAN. All places are in Cartesian Å, with x and y from the aim, and z from the host's top. The line of flight crosses x = y = 0 at z = 4.03.", "cell": [[11.067, 11.067, 0.0], [-11.067, 11.067, 0.0], [0.0, 0.0, 25.2]], "r²SCAN_gap_on_these_k-points_eV": 1.31, "atoms": ["Cl -0.28 0.45 2.04", "Cl 5.23 0.29 2.00", "Cl -5.83 0.29 2.00", "Cl -0.29 -5.15 1.97", "Cl 2.46 3.15 1.93", "Cl -3.05 -2.46 1.90", "Cl -3.00 3.23 1.90", "Cl 2.50 -2.33 1.85", "Si 2.00 3.64 0.00", "Ge -0.79 0.93 -0.01", "Si -2.51 2.70 -0.02", "Si -3.53 -1.95 -0.02", "Ge -5.28 -0.21 -0.04", "Ge 5.79 -0.21 -0.04", "Ge 0.26 5.39 -0.06", "Ge 0.26 -5.68 -0.06", "Si 2.99 -2.85 -0.07", "Ge -1.72 -0.98 -1.21", "Ge -4.33 1.70 -1.21", "Ge 3.81 4.57 -1.22", "Si 1.22 -3.83 -1.25", "Ge 1.10 1.83 -1.28", "Si -1.58 4.45 -1.30", "Si -4.45 -3.69 -1.30", "Si 3.95 -1.10 -1.32", "Ge -0.21 -2.40 -2.53", "Si 2.55 0.37 -2.58", "Si -0.27 3.15 -2.77", "Ge -3.01 0.38 -2.78", "Si 1.16 -0.99 -3.93", "Ge -1.65 -3.79 -3.99", "Si 3.88 1.73 -4.02", "Si -1.61 1.77 -4.08", "Ge 1.11 4.50 -4.16", "Ge -4.44 -1.01 -4.16", "Ge -0.22 0.35 -5.36"]}, "run_times": ["r²SCAN relaxation in VASP (160 atoms): 1,441 s on 32 vCPUs (AMD EPYC).", "single points of a free atom or molecule in VASP, in several spin states (r²SCAN) (1 atoms): 30 s on 16 vCPUs (AMD EPYC).", "a leg of a r²SCAN trajectory in VASP, 12 runs (161 atoms): 915 to 8,056 s each on 32 vCPUs (AMD EPYC, Intel Xeon).", "single points in VASP (r²SCAN, r²SCAN+rVV10, PBEsol, RPBE), 2 runs (160 to 161 atoms): 435 to 1,510 s each on 32 vCPUs (AMD EPYC).", "single points of a free atom or molecule in VASP, in several spin states (r²SCAN, r²SCAN+rVV10, PBEsol, RPBE) (1 atoms): 65 s on 16 vCPUs (AMD EPYC).", "r²SCAN single point in VASP, with Bader's charges by critic2 (160 atoms): 455 s on 32 vCPUs (AMD EPYC).", "single point in VASP (r²SCAN), 2 runs (160 to 161 atoms): 994 to 3,553 s each on 32 vCPUs (AMD EPYC, Intel Xeon)."]}